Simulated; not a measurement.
{"formula": "C2H2O4·2H2O", "space_group": "P2_1/c", "property": "band gap", "method": {"name": "HSE06, without phonons or spin–orbit coupling, but for the values that name the coupling", "program": "dft", "known_error": "In our tests on crystals of molecules or rare-gas atoms, HSE06's gap was 2 to 4.6 eV narrower than our G₀W₀'s and 3.8 narrower than one measured band gap, though 0.3 above one edge of absorption."}, "notes": ["HSE06's band edges were sought on its k-mesh, at points where the ground state's bands lie at or near their edges, and where its own levels pointed to a narrower gap. So a place that symmetry doesn't fix is usually taken from those bands, and is only rough.", "Coordinates of k are in the reciprocal axes of the conventional cell."], "structure": {"cell": {"a": 5.067, "b": 4.845, "c": 9.57, "beta": 102.87}, "sites": [["C", "4e", 0.0977, 0.016, 0.4497], ["H", "4e", 0.1919, 0.6449, 0.7822], ["H", "4e", 0.2978, 0.0418, 0.1019], ["H", "4e", 0.497, 0.2024, 0.8494], ["O", "4e", 0.0638, 0.6728, 0.8519], ["O", "4e", 0.2633, 0.2036, 0.4653], ["O", "4e", 0.3451, 0.6096, 0.6707]], "relaxed_in": "r²SCAN+rVV10", "starting_structure": "a calculated one from the Materials Project"}, "values": {"band_gap_eV": 5.44, "gap_type": "indirect", "valence_top_at": "near k = (0.33, 0, −0.33)", "conduction_bottom_at": "zone-boundary point k = (0.5, 0.5, −0.5)", "least_direct_gap_eV": 5.51, "least_direct_gap_at": "near k = (0.5, 0.44, 0)", "band_gap_with_spin_orbit_eV": 5.44}, "ground_state": {"method": "r²SCAN+rVV10", "program": "dft", "energy_above_hull_meV_per_atom": 47, "band_gap_eV": 4.07, "magnetic_order": "none"}, "notes_on_the_results": {"notes": ["Spin–orbit coupling doesn't change the gap in r²SCAN on this structure, and so is taken not to change HSE06's."]}, "run_times": {"this_property": ["HSE06 single point with band energies (28 atoms, 24 k-points, bands at 8 k-points): 15 s on 16 vCPUs (Intel Xeon).", "r²SCAN single point (28 atoms, 48 k-points): 21 s on 4 vCPUs (Intel Xeon).", "r²SCAN single point (28 atoms, 180 k-points): 6 s on 16 vCPUs (Intel Xeon).", "r²SCAN single point with band energies, 3 runs (28 atoms, 48 k-points): from 8 s (bands at 72 k-points) to 10 s (bands at 54 k-points) on 16 vCPUs (Intel Xeon), summing to 27 s.", "r²SCAN single point with band energies (28 atoms, 48 k-points, bands at 9 k-points): 7 s on 4 vCPUs (Intel Xeon).", "r²SCAN+SOC single point with band energies (28 atoms, 48 k-points, with a search for the band edges over many further k-points): 12 s on 16 vCPUs (Intel Xeon).", "Together these used 18 vCPU-minutes.", "Of these, the runs added for a study of the band edges with spin–orbit coupling (methods run: r²SCAN, r²SCAN+SOC) used 14 vCPU-minutes.", "A calculation may also rest on runs that weren't added for it."]}}